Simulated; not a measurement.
{"formula": "Ni3Pd5", "space_group": "Cmmm", "property": "electric field gradients and quadrupole couplings", "method": {"name": "r²SCAN", "program": "our DFT code", "known_error": "In our tests on 74 crystals, none a known magnet or with a U, 83 quadrupole couplings lay typically 10% from the measured ones, but small ones can be far off, and in four salts with nearly degenerate d orbitals Fe's Mössbauer splittings were mostly 1.6 to 3 times too large."}, "notes": ["The gradients are for atoms at rest. Vzz is the tensor's principal value of largest size. A coupling is the size of eQVzz/h, for the isotope's tabulated quadrupole moment Q (Stone, IAEA, INDC(NDS)-0833, 2021). A site's number counts its element's sites in the structure's order.", "The gradients are those of the magnetic state, whose order, uneven filling of the orbitals or slight distortion can give a site a gradient or an asymmetry that the structure's symmetry forbids. Where it makes a site's atoms differ, the largest is given. An NQR line leaves out the hyperfine field of that order, which would split it.", "The remaining notes are on the crystal's structure and ground state.", "r²SCAN can give a metal moments that are too large, or that the real one lacks, and can choose the wrong order."], "caution": "Some of these results are doubtful; see the notes after them.", "values": {"sites": {"Ni1": {"Vzz_1e21_V_per_m2": 3.2, "asymmetry": 0.41, "Vzz_axis": "along a", "isotope": "61Ni", "quadrupole_coupling_size_MHz": 12.5, "highest_NQR_line_MHz": 6.43}, "Ni2": {"Vzz_1e21_V_per_m2": 1.18, "asymmetry": 0.46, "Vzz_axis": "along a", "isotope": "61Ni", "quadrupole_coupling_size_MHz": 4.61, "highest_NQR_line_MHz": 2.39}, "Pd1": {"Vzz_1e21_V_per_m2": -1.45, "asymmetry": 0.14, "isotope": "105Pd", "quadrupole_coupling_size_MHz": 23.2, "highest_NQR_line_MHz": 6.93}, "Pd2": {"Vzz_1e21_V_per_m2": 1.6, "asymmetry": 0.69, "isotope": "105Pd", "quadrupole_coupling_size_MHz": 25.5, "highest_NQR_line_MHz": 7.09}, "Pd3": {"Vzz_1e21_V_per_m2": 0.93, "asymmetry": 0.56, "isotope": "105Pd", "quadrupole_coupling_size_MHz": 14.8, "highest_NQR_line_MHz": 4.21}}}, "structure": {"cell": {"a": 7.39, "b": 7.686, "c": 3.797}, "sites": [["Ni", "2a", 0, 0, 0], ["Ni", "4j", 0, 0.2533, 0.5], ["Pd", "2b", 0.5, 0, 0], ["Pd", "4e", 0.25, 0.25, 0], ["Pd", "4h", 0.234, 0, 0.5]], "relaxed_in": "r²SCAN", "starting_structure": "a guess, made by putting other elements into another crystal's structure, and relaxing or resizing it with learned potentials"}, "ground_state": {"method": "r²SCAN", "program": "our DFT code", "energy_above_hull_meV_per_atom": 50, "magnetic_order": "ferromagnetic"}, "notes_on_the_results": {"notes": ["At Ni1, a coarser mesh of k-points changes the gradient by 5%.", "At Ni2, a coarser mesh of k-points changes the gradient by 15%.", "By Löwdin's projections, Ni1's d orbitals hold 8.70 electrons, and dxy + dx²−y² − (dxz + dyz)/2 − dz² is +0.13, with z along the axis of Vzz; Ni2's d orbitals hold 8.72 electrons, and dxy + dx²−y² − (dxz + dyz)/2 − dz² is +0.05, with z along the axis of Vzz. These counts move charge from anions to cations, so they compare only between sites with like neighbours, and to about 0.03 electron. A positive imbalance makes Vzz more positive, but uneven p orbitals, which aren't counted, often outweigh it.", "The gradient at Pd1, Pd2 and Pd3 is what is left of large parts that cancel. In our repeats of gradients over 0.3 × 10²¹ V/m² that passed our other checks, our DFT code's and VASP's sizes differed by over a quarter at 3 of 36 sites of Pd and 12 of 55 of Pt.", "The gradient at Ni1 and Ni2 is less sure than the known error says. In our repeats of gradients over 0.3 × 10²¹ V/m² that passed our other checks, our DFT code's and VASP's sizes differed by over a quarter at 17 of 48 sites of Ni and 12 of 44 of Ir, against 4% of all others.", "At Pd1, Pd2 and Pd3, a coarser mesh of k-points may change the gradient by up to a quarter, or by 0.04 × 10²¹ V/m² where it is small.", "The remaining notes are on the crystal's structure and ground state.", "Another structure of this formula, one from Alexandria in space group P4/mmm, lies 32 meV per atom below the crystal."]}, "run_times": {"this_property": ["Our DFT code, r²SCAN single point with electric field gradients, 2 runs (8 atoms, spin-polarised): 65 s (1,728 k-points) and 2.2 min (3,630 k-points) on 16 vCPUs (AMD EPYC).", "Our DFT code, r²SCAN single point (8 atoms, 784 k-points, spin-polarised): 47 s on 16 vCPUs (AMD EPYC).", "Together these used 66 vCPU-minutes."]}}